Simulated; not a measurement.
{"property": "binding energies and charge levels of a defect pair", "host": "zinc-blende GaAs", "formula": "GaAs", "space_group": "F-43m", "defect": "As on a site of Ga next to In on a site of Ga", "symbol": "As_Ga–In_Ga", "method": "The defects' values and the gaps are calculated by DFT, and not measured. The main ones are the hybrid HSE06's, with r²SCAN's beside them where those were obtained. The program is the DFT code, a plane-wave PAW code, at 420 eV, with one mean-value k-point in each supercell. In every functional the cell is held at r²SCAN's lattice, and the host's sites and the distances between them are r²SCAN's. At each charge r²SCAN relaxed many starts in the small cell (sites, bonds made or broken, spins and random moves), and the best of those in the main cell. HSE06 then relaxed the best few at the charges that might be stable, with further starts where a carrier might settle on one atom. In the main cell the lowest states' energies add r²SCAN's change from that k-point to a 2×2×2 mesh. Charged cells have Kumagai and Oba's correction (Phys. Rev. B 89, 195205), by our own code, with the static permittivity. Band edges are the perfect crystal's in the same functional, a hybrid's from a coarse mesh plus r²SCAN's change to a fine one, and they aren't shifted to the measured gap. As a check of the size, r²SCAN's lowest structures were relaxed again in the large cell. There is no spin–orbit coupling, dispersion term or vibrational energy. Each run's spin is collinear and fixed. Open shells with no net spin were tried only on dangling bonds in a covalent crystal, or where some moments had turned over by themselves. Holes on separate anions were mostly tried only with parallel spins, so their net spin is undecided.", "known_error": "Against 60 measured levels of pairs, most of them in Si and none a deep one in an oxide, this method's HSE06 missed by 0.09 eV on average and by at most 0.42, so close levels or spins may be in the wrong order, and 14 of the 60 came out metastable or at or beyond a band's edge. Against 18 measured binding energies HSE06 missed by 0.21 eV on average and by at most 0.74, nearly always binding too strongly. Other functionals' values weren't checked against measurements. Levels in wide-gap oxides and nitrides are probably less sure, since they move with the share of exact exchange. The large cell moved about 95% of r²SCAN's levels and bindings by 0.09 eV or less, though it tends to move a layered host's further. Searching 61 defects again, with three times the random moves, found a lower state in HSE06 for 5 of them, by 0.2 to 0.5 eV, and at 7 of 183 stable charges.", "definitions": "The two parts are nearest neighbours of their kinds of site, and an interstitial lies beside its partner or on an atom beside it. A binding energy is the separate parts' energy less the pair's, so it's positive where they attract. At a fixed charge the parts share it in the cheapest way that their counted states allow, which may leave a hole (h⁺) or an electron (e⁻) to the crystal. At a given Fermi level each has its own stable charge, and electrons come and go at that level. A neutral defect is the lowest of its neutral state and its charged ones with their carriers given to the crystal, at the band's edge or self-trapped. Each charge has the lowest sites, shape and spin that were found for it, so a level may join states on unlike sites. Levels are thermodynamic. Stable charges, structures and unlabelled values are HSE06's. A level at or just beyond an edge is of a localised state, and may lie inside the real gap, above all where HSE06's is too narrow. Another functional's values are for the same charges, from its own valence band, and may lie outside its own gap. They're left out where no such state was obtained in it, or its lowest isn't counted. A state isn't counted if a carrier has over 30% of its weight spread on the far half of the atoms, so shallow, hydrogen-like levels are missing, and such a donor or acceptor shows as charged across the gap. Nor is one in which the host breaks down at an extreme charge, by joining its anions with more holes than the parts bring or by further atoms leaving their sites, though most that have a milder charge's shape do count, as do most pairs with v_O at +2. Such states weren't searched in full. A state's energy is its cell's less the perfect cell's, with its electrons exchanged at the valence band's top and no reservoir for its atoms. Its nearest atoms are in Å from its middle. An atom's moment is the spin in its share of the cell, which can be a neighbour's dangling bond's. A small v is a vacancy.", "notes_with_values_in_HSE06_unless_they_name_another_method": [], "band_gap_eV": {"HSE06": 1.35, "r2SCAN": 0.96}, "binding_energies": {"at_fixed_charge": [{"reaction": "As_Ga(+2) + In_Ga(0) → As_Ga–In_Ga(+2)", "binding_eV": {"HSE06": 0.02, "r2SCAN": 0.01, "r2SCAN_in_the_large_cell": 0.01}}, {"reaction": "As_Ga(+1) + In_Ga(0) → As_Ga–In_Ga(+1)", "binding_eV": {"HSE06": 0.0, "r2SCAN": 0.0, "r2SCAN_in_the_large_cell": 0.0}}, {"reaction": "As_Ga(0) + In_Ga(0) → As_Ga–In_Ga(0)", "binding_eV": {"HSE06": -0.01, "r2SCAN": -0.01, "r2SCAN_in_the_large_cell": 0.0}}], "by_fermi_level_in_HSE06": [{"fermi_level": "the valence band's top", "reaction": "As_Ga(+2) + In_Ga(0) → As_Ga–In_Ga(+2)", "binding_eV": {"HSE06": 0.02}}, {"fermi_level": "mid-gap", "reaction": "As_Ga(+1) + In_Ga(0) → As_Ga–In_Ga(+1)", "binding_eV": {"HSE06": 0.0}}, {"fermi_level": "the conduction band's bottom", "reaction": "As_Ga(0) + In_Ga(0) → As_Ga–In_Ga(0)", "binding_eV": {"HSE06": -0.01}}], "between_neutral_defects_in_HSE06": {"binding_eV": {"HSE06": -0.01}, "with_their_carriers_in_the_crystal": []}, "further_apart_in_r2SCAN": {"charge": 2, "about": "Some pairings beyond nearest neighbours, on the nearest pair's kinds of site, each relaxed once at its spin, with no search. A negative energy means that it's bound more strongly.", "pairings": [{"sites_apart_Å": 5.67, "energy_above_the_nearest_pair_eV": {"r2SCAN": 0.01}}]}}, "stable_charges_in_HSE06": [2, 1, 0], "charge_transition_levels": [{"transition": "(+2/+1)", "above_valence_band_eV": {"HSE06": 0.5, "r2SCAN": 0.22, "r2SCAN_in_the_large_cell": 0.23}, "below_conduction_band_in_HSE06_eV": 0.85}, {"transition": "(+1/0)", "above_valence_band_eV": {"HSE06": 0.86, "r2SCAN": 0.61, "r2SCAN_in_the_large_cell": 0.61}, "below_conduction_band_in_HSE06_eV": 0.49}], "parts_alone": {"As_Ga": {"stable_charges_in_HSE06": [2, 1, 0], "charge_transition_levels": [{"transition": "(+2/+1)", "above_valence_band_eV": {"HSE06": 0.49, "r2SCAN": 0.2, "r2SCAN_in_the_large_cell": 0.22}, "below_conduction_band_in_HSE06_eV": 0.86}, {"transition": "(+1/0)", "above_valence_band_eV": {"HSE06": 0.85, "r2SCAN": 0.6, "r2SCAN_in_the_large_cell": 0.61}, "below_conduction_band_in_HSE06_eV": 0.49}]}, "In_Ga": {"stable_charges_in_HSE06": [0], "charge_transition_levels": []}}, "states": [{"method": "HSE06, with r²SCAN's change to the finer mesh in its energy", "charge": 2, "stable_for_fermi_levels_eV": [0.0, 0.5], "net_spin_μB": 0, "structure": "One As lies on a 4-fold site of Ga, with 4 As at 2.46 to 2.48 Å. One In lies on a 4-fold site of Ga, with 4 As at 2.57 to 2.64 Å. Those two atoms are 4.09 Å apart.", "energy_eV": {"HSE06": -2890.397}, "of_which_Kumagai_Oba_correction_eV": 0.413, "nearest_atoms": ["As 1.45 0.03 1.45", "In -1.45 -0.03 -1.45", "As 0.07 1.52 0.07", "As 2.87 1.45 2.87", "As 0.00 -1.40 2.86", "As 2.86 -1.40 0.00", "As 0.08 -1.47 -2.93", "As -2.93 -1.47 0.08", "As -2.90 1.53 -2.90"]}, {"method": "HSE06, with r²SCAN's change to the finer mesh in its energy", "charge": 1, "stable_for_fermi_levels_eV": [0.5, 0.86], "net_spin_μB": 1, "structure": "One As lies on a 4-fold site of Ga, with 4 As at 2.49 to 2.56 Å. One In lies on a 4-fold site of Ga, with 4 As at 2.58 to 2.62 Å. Those two atoms are 4.08 Å apart. Its largest moments, in μB, are 0.20 on As, 0.19 on As, 0.15 on As and 0.10 on As.", "energy_eV": {"HSE06": -2889.895}, "of_which_Kumagai_Oba_correction_eV": 0.122, "nearest_atoms": ["As -0.01 -1.44 1.44", "In 0.01 1.44 -1.44", "As -1.54 -0.05 0.05", "As -1.51 -2.88 2.87", "As 1.44 -2.88 -0.09", "As 1.45 0.09 2.89", "As 1.47 -0.07 -2.94", "As 1.47 2.94 0.07", "As -1.52 2.92 -2.92"]}, {"method": "HSE06, with r²SCAN's change to the finer mesh in its energy", "charge": 0, "stable_for_fermi_levels_eV": [0.86, 1.35], "net_spin_μB": 0, "structure": "One As lies on a 4-fold site of Ga, with 4 As at 2.52 to 2.62 Å. One In lies on a 4-fold site of Ga, with 4 As at 2.59 to 2.60 Å. Those two atoms are 4.08 Å apart.", "energy_eV": {"HSE06": -2889.033}, "of_which_Kumagai_Oba_correction_eV": 0, "nearest_atoms": ["As 0.00 -1.44 1.44", "In 0.00 1.44 -1.44", "As -1.55 -0.04 0.04", "As -1.58 -2.87 2.87", "As 1.47 -0.04 -2.96", "As 1.47 2.96 0.04", "As -1.51 2.93 -2.93", "As 1.46 -2.88 -0.18", "As 1.46 0.18 2.88"], "next_state_found": {"method": "HSE06, with r²SCAN's change to the finer mesh in its energy", "higher_by_eV": {"HSE06": 0.22}, "net_spin_μB": 0, "structure": "One As lies between the sites, with 3 As at 2.45 Å and 3 Ga at 3.09 to 3.10 Å. One In lies on a 4-fold site of Ga, with 4 As at 2.57 to 2.61 Å. A 4-fold site of Ga is empty, 1.35 Å from the As and 3.88 Å from the In. Those two atoms are 5.06 Å apart."}}, {"method": "HSE06, with r²SCAN's change to the finer mesh in its energy", "charge": -1, "stable_for_fermi_levels_eV": null, "net_spin_μB": 1, "structure": "One As lies between the sites, with 4 As at 2.51 to 3.19 Å and 3 Ga at 3.23 Å. One In lies on a 4-fold site of Ga, with 4 As at 2.57 to 2.61 Å. A 4-fold site of Ga is empty, 1.08 Å from the As and 3.86 Å from the In. Those two atoms are 4.79 Å apart. Its largest moments, in μB, are 0.35 on As, 0.10 on As, 0.10 on As and 0.10 on As.", "energy_eV": {"HSE06": -2887.312}, "of_which_Kumagai_Oba_correction_eV": 0.053}], "search": {"charges_tried": [-2, -1, 0, 1, 2, 3, 4], "r2SCAN_relaxations_in_the_small_cell": 346, "r2SCAN_relaxations_in_the_main_cell": 25, "HSE06_relaxations": 9}, "host_crystal": {"lattice": "relaxed in r²SCAN", "primitive_cell_Å": ["2.8335 -2.8335 0.0000", "-2.8335 0.0000 -2.8333", "2.8335 2.8335 0.0000"], "atoms_Å": ["Ga 0.0000 0.0000 0.0000", "As 1.4167 -1.4167 -1.4167"], "static_permittivity_in_r2SCAN_xx_yy_zz": [13.6, 13.6, 13.6], "supercells": {"small": {"atoms": 64, "nearest_image_Å": 11.3}, "main": {"atoms": 216, "nearest_image_Å": 17.0, "matrix": [[3, 6, 3], [3, 0, 3], [3, 0, -3]], "k_point": [0.23, -0.23, -0.25]}, "large": {"atoms": 440, "nearest_image_Å": 23.7}}}, "run_times": ["search of many r²SCAN relaxations, four at a time, in the small cell, 10 runs (64 atoms): 1,163 to 2,048 s each on 16 vCPUs (AMD EPYC).", "r²SCAN relaxation, in the main cell: 72 s on 32 vCPUs (AMD EPYC).", "r²SCAN relaxation, in the main cell, 26 runs: 7 to 15 s each on one H100.", "HSE06 band edges, in the primitive cell (2 atoms): 15 s on 32 vCPUs (AMD EPYC).", "r²SCAN band edges, in the primitive cell, 2 runs (2 atoms): 6 to 25 s each on 32 vCPUs (AMD EPYC).", "HSE06 relaxation, in the main cell, 10 runs: 16 to 66 s each on one H100.", "r²SCAN single point, in the main cell on 2×2×2 k-points: 273 s on 32 vCPUs (AMD EPYC).", "r²SCAN single point, in the main cell on 2×2×2 k-points, 18 runs: 11 to 22 s each on one H100.", "r²SCAN single point, in the main cell, 8 runs: 5 to 9 s each on one H100.", "r²SCAN relaxation, in the large cell, 4 runs: 14 to 35 s each on one H100."]}